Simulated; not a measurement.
{"title": "A matched pair for the selective deposition of HfO₂: HfCl₄, with Hthd as the inhibitor, on Ru(0001) and on HfO₂", "precursor": "HfCl₄ [hafnium tetrachloride]", "inhibitor": "Hthd [2,2,6,6-tetramethyl-3,5-heptanedione (enol)]", "co-reactant": "H₂O [water]", "series": ["Selective deposition: HfCl₄ [hafnium tetrachloride], after each inhibitor, on two surfaces. The first is bare Ru(0001), and the second is amorphous HfO₂ with 6.7 OH per nm²"], "method": "Plane-wave PAW DFT, on periodic slabs. Learned potentials quenched any glass and proposed the poses and paths, and r²SCAN+rVV10 refined the lowest, so it gives the structures, bond lengths and charges. The other functionals' energies are single points on those structures, with hybrids only where the slab has a gap. A lower pose or path may exist, and only a few sorts of first reaction were searched. On a layer those were up to three sorts at what is left of the surface, and one attack on the inhibitor.", "known_errors": "Such calculations failed our test of whether they predict a measured selectivity. A kinetic rule, which we fixed beforehand, turned their energies into a call of growth on one surface, on the other, or with no selectivity. It was right for 22 of 50 published cases (44%), where always saying “no selectivity” is right for 25. Of the 25 selective cases it got 6 and had 3 backwards, and it called 9 of the other 25 selective. Where all the functionals agreed it was right for 19 of 38. On 24 further cases it got 11, as does that same guess. This tests the slabs, the energies and that rule together, and says nothing of any one energy's accuracy. The simpler comparisons of rates that are given here weren't tested themselves, and neither they nor the methods' agreement should be read as a forecast of whether or where a film grows. Each surface is one small, ideal patch, which is taken to stay as it is. A rate is that of the most reactive site that was found, however scarce, so a face with few such sites can seem as reactive as one with many. Steps, grain boundaries, dirt, later reactions, the precursor's decomposition in the gas and the growth of nuclei are left out, so a ratio of first steps' rates isn't a film's selectivity. This method's transition states missed our check against measurements: r²SCAN+rVV10 put 18 of 19, mostly of small molecules on silicon and metals, lower against the gas than experiments do, and was off by 0.38 eV on average (76% of their mean size, or 3.7 decades in a rate at 250 °C), and rev-vdW-DF2 by 0.30 eV (59%). A second check judged r²SCAN+rVV10's mean errors by pass marks that we fixed beforehand. Its measurements are mostly of small molecules, and its desorptions mostly of weakly bound ones, near 200 K. The 55 free-energy barriers to desorption from metals were 22% off, mostly too high, which passes, but is no better than guessing one value for all (rev-vdW-DF2 was 30% off, mostly too low, and misses). Without Au and Ag r²SCAN+rVV10's error is 32%, which would miss. The 31 on bare oxides and graphite were 18% off, which passes (rev-vdW-DF2 was 29% off, and misses). The 20 prefactors of desorption were 1.5 decades off, mostly too high, which only just passes, but is no better than guessing one value for all. The 16 free-energy barriers to a first reaction on metals were 26% off, mostly too low, which misses (rev-vdW-DF2 was 26% off, mostly too low, and misses). The 14 free-energy barriers to a layer's decomposition on metals were 51% off, mostly too high, which misses, and is no better than guessing one value for all (rev-vdW-DF2 was 50% off, and misses). The worst was four times too high, in a perfect layer that left its fragments no free site, and 3 more layers gave no value. The 10 chances that a precursor reacts at a collision were 4.2 decades off, too high in 8, which misses, and is no better than guessing one value for all (rev-vdW-DF2 was 4.0 decades off, too high in 8, and misses). About half of those references are our estimates from the dose that saturates a face, whereas the calculation is for its best site. The 12 chances that H₂ or CH₄ reacts at a collision with a metal were 1.6 decades off, too high in 12, which passes (rev-vdW-DF2 was 1.0 decades off, too high in 10, and passes). The 43 full layers' densities were 27% off, which misses. On metals the outcome was right for 42 of 43 molecules that react on heating, and 18 of 27 that leave whole, which misses. Another 5 of its slowest cases hadn't ended. No rate was checked for a precursor of Mo, Ru or Hf, on a native oxide, or for any precursor on a layer.", "definitions": "Energies are electronic ones, in eV, with no zero-point term. A binding energy, a top and a reaction energy count from the surface and the molecule apart, and are negative where they lie lower. A reaction's top is its highest saddle, or what stands in for one, and its products may lie higher still. Its barrier is that top above the whole molecule's bound state, as it's given. No barrier was searched between that state and the gas or a path's start, so the desorption barrier is taken as the binding's size. A reaction's values are those of the site where its path was followed, and its product may lie lower at another. A table of the fastest reaction's rates takes each method's own fastest at each temperature. But on a layer each reaction's way in from the gas was followed too, and gives the top where it's the harder step. A layer's loss counts from the intact layer, with any co-reactant apart. It's that of one of the better-held molecules, so a weaker one may go sooner, and the last ones later. A method that has no value for it is given r²SCAN+rVV10's in the fates. Those and the uptakes are a freshly dosed layer's, before any co-reactant. A star marks what is bound to the surface, and ·H a molecule or ligand that has taken up a hydrogen.", "rates": {"about": "Rates are by transition-state theory, from each named method's energies on r²SCAN+rVV10's structures, with a value for each temperature. The spread is the range of the methods' logarithms. rev-vdW-DF2 and optB88-vdW are close kin, so their agreement shows little. Gases are ideal, with their translation, rigid rotation, symmetry number and spin. Calculated vibrations are r²SCAN+rVV10's harmonic ones, of the whole molecule and of the surface's light atoms that it engages. A small imaginary one counts as real, and any under 50 cm⁻¹ is raised to that. Vibrations from the clean face are r²SCAN+rVV10's harmonic ones for the same sort of state without the inhibitor, so they leave out any entropy that crowding takes. Estimated vibrations come from a rule of ours, which turns a gas's rigid motions into soft vibrations and is fitted to calculated ones, so their prefactors are only typical ones. On 919 calculated states, most of them outside that fit, it misses the free energy's thermal part by 12% on average (about 13-fold in a rate at 280 °C), and by far more with bulky ligands, so it's shifted to match a like calculated state where there is one. Every site is taken to cover 0.2 nm², to match the calculated one, to ignore its neighbours and to trap each molecule that strikes it while it's empty. Desorption follows from that by detailed balance. “At once” marks a constant over kT/h, about 10¹³ s⁻¹, where this theory fails and no spread is given. A reaction's rate is how fast an unreacted site is converted for good, if that were its only reaction. A product can fall back until its by-product leaves, or until a further step uses it up, which is assumed to take a second. Only the time that a site spends unreacted is counted, so a rate can exceed that step's. A reaction with no barrier, whose product lies below the bound molecule, is taken straight from the gas, with no wait as that molecule, so its rate is an upper limit. A layer's group that leaves as a molecule counts as lost only once it's in the gas. An H atom that splits off an arriving molecule on a metal is assumed not to return. The rate includes the wait for a molecule, so it can't exceed the collisions, and methods that all reach that limit may still differ on the barrier. Tunnelling, other conformers and a weakly bound molecule's free gliding are left out, so the spread isn't the whole error. These are single steps on an ideal face, and not rates of growth.", "celsius": [150, 250, 350], "pressures_Pa": {"precursor": 10, "inhibitor": 100, "co-reactant": 100}}, "surfaces": {"Ru(0001)": {"is": "bare Ru(0001)", "work_function_eV": {"r²SCAN+rVV10": 5.15}}, "HfO₂": {"is": "amorphous HfO₂ with 6.7 OH per nm²", "note": "This is one patch of 1.2 nm² of one glass, whose sites differ from each other and from other patches'.", "slab's_band_edges_from_the_vacuum_eV": {"r²SCAN+rVV10": {"highest_filled": -5.69, "lowest_empty": -1.4}, "HSE06-D3(BJ)": {"highest_filled": -6.39, "lowest_empty": -1.07}}}}, "precursor_on_the_clean_surfaces": {"Ru(0001)": {"cell": "1.01 nm², 64 atoms before the gas, 3×3 k-points and 510 eV", "whole_molecule": {"held_by": "4 bonds between its Hf and the face's Ru and 3 bonds between its Cl and the face's Ru", "shortest_distances_Å": {"its Hf to the face's Ru": 2.54, "its Cl to the face's Ru": 2.45}, "its_most_stretched_bond": "Hf–Cl, by 10%", "bader_charge_of_the_bound_molecule_e": -0.32, "binding_energy_eV": {"r²SCAN+rVV10": -2.91, "rev-vdW-DF2": -2.4, "optB88-vdW": -2.38, "spread": "0.53 eV (18%)"}, "vibrations": "calculated", "desorption": {"log10_prefactor_per_second_at_250_C": 17.1, "log10_rate_constant_per_second": {"r²SCAN+rVV10": [-16.3, -9.9, -5.6], "rev-vdW-DF2": [-10.2, -5.0, -1.4], "optB88-vdW": [-9.9, -4.7, -1.2], "spread": [6.4, 4.4]}}}, "fastest_reaction_by_r²SCAN+rVV10_at_250_C": {"equation": "HfCl₄ → HfCl₃* + Cl*", "doubts": ["Some of these results are doubtful; see the notes after them."], "sort": "scission of its Hf–Cl bond", "lengths_at_its_top_Å": {"Hf–Cl, parting": 4.21}, "bader_charge_of_the_gas's_atoms_at_its_end_e": -0.28, "barrier_eV": {"r²SCAN+rVV10": 0.1, "rev-vdW-DF2": 0.08, "optB88-vdW": 0.13, "spread": "0.05 eV (50%)"}, "top_eV": {"r²SCAN+rVV10": -2.82, "rev-vdW-DF2": -2.32, "optB88-vdW": -2.24, "spread": "0.58 eV (21%)"}, "reaction_energy_eV": {"r²SCAN+rVV10": -2.92, "rev-vdW-DF2": -2.41, "optB88-vdW": -2.32, "spread": "0.60 eV (21%)"}, "vibrations": "calculated", "log10_prefactor_per_second_at_250_C": 12.7, "notes_on_the_results": {"doubts": ["By r²SCAN+rVV10 at 250 °C its product mostly falls back, so its rate rests on the assumed further step, and would be higher if that is quicker, as when its parts move apart on the metal or one of them desorbs.", "Its saddle is very loose, or another motion's."]}}, "log10_rate_of_the_fastest_reaction_per_site_per_second": {"r²SCAN+rVV10": [0.2, 0.2, 0.2], "rev-vdW-DF2": [0.2, 0.2, 0.2], "optB88-vdW": [-0.5, -0.4, -0.3], "spread": [0.7, 0.6, 0.5]}}, "HfO₂": {"cell": "1.19 nm², 105 atoms before the gas, 1×1 k-points and 540 eV", "whole_molecule": {"held_by": "2 bonds between its Hf and the face's O, 1 bond between its Cl and the face's Hf and 2 hydrogen bonds between its Cl and the face's H", "shortest_distances_Å": {"its Hf to the face's O": 2.13, "its Cl to the face's Hf": 2.75, "its Cl to the face's H": 2.24}, "its_most_stretched_bond": "Hf–Cl, by 9%", "bader_charge_of_the_bound_molecule_e": -0.12, "binding_energy_eV": {"r²SCAN+rVV10": -2.85, "rev-vdW-DF2": -2.36, "optB88-vdW": -2.59, "HSE06-D3(BJ)": -3.03, "ωB97M-V": -3.01, "spread": "0.67 eV (24%)"}, "vibrations": "calculated", "desorption": {"log10_prefactor_per_second_at_250_C": 17.6, "log10_rate_constant_per_second": {"r²SCAN+rVV10": [-15.0, -8.7, -4.5], "rev-vdW-DF2": [-9.2, -4.1, -0.6], "optB88-vdW": [-11.9, -6.3, -2.5], "HSE06-D3(BJ)": [-17.2, -10.5, -6.0], "ωB97M-V": [-16.9, -10.3, -5.9], "spread": [8.0, 6.4, 5.4]}}}, "fastest_reaction_by_r²SCAN+rVV10_at_250_C": {"equation": "O–H* + HfCl₄ → O–HfCl₃* + HCl", "sort": "exchange of its Cl with the face's O–H", "lengths_at_its_top_Å": {"O–H, parting": 1.39, "H–Cl, forming": 1.43, "Hf–O, forming": 1.88}, "barrier_eV": {"r²SCAN+rVV10": 1.2, "rev-vdW-DF2": 1.05, "optB88-vdW": 1.1, "HSE06-D3(BJ)": 1.26, "ωB97M-V": 1.41, "spread": "0.36 eV (30%)"}, "top_eV": {"r²SCAN+rVV10": -1.64, "rev-vdW-DF2": -1.31, "optB88-vdW": -1.49, "HSE06-D3(BJ)": -1.77, "ωB97M-V": -1.6, "spread": "0.46 eV (28%)"}, "reaction_energy_with_the_by_product_in_the_gas_eV": {"r²SCAN+rVV10": -1.53, "rev-vdW-DF2": -1.23, "optB88-vdW": -1.38, "HSE06-D3(BJ)": -1.68, "ωB97M-V": -1.65, "spread": "0.45 eV (29%)"}, "desorption_barrier_of_the_by_product_eV": {"r²SCAN+rVV10": 0.39, "rev-vdW-DF2": 0.37, "optB88-vdW": 0.41, "HSE06-D3(BJ)": 0.42, "ωB97M-V": 0.34, "spread": "0.08 eV (21%)"}, "vibrations": "calculated", "log10_prefactor_per_second_at_250_C": 12.5}, "log10_rate_of_the_fastest_reaction_per_site_per_second": {"r²SCAN+rVV10": [-0.6, 1.9, 3.5], "rev-vdW-DF2": [1.3, 3.3, 4.0], "optB88-vdW": [0.7, 2.9, 3.9], "HSE06-D3(BJ)": [-1.3, 1.3, 3.1], "ωB97M-V": [-1.5, 0.0, 2.0], "spread": [2.8, 3.3, 2.0]}, "other_reactions": [{"equation": "HfCl₄ → HfCl₃* + Cl*", "r²SCAN+rVV10": {"top_eV": -2.27, "reaction_energy_eV": -2.65}, "notes_on_the_results": {"doubts": ["At 250 °C its product mostly falls back."]}}]}}, "inhibitor_on_the_clean_surfaces": {"Ru(0001)": {"cell": "1.57 nm², 100 atoms before the gas, 3×3 k-points and 540 eV", "whole_molecule": {"held_by": "3 bonds between its C and the face's Ru and 2 bonds between its O and the face's Ru", "shortest_distances_Å": {"its C to the face's Ru": 2.15, "its O to the face's Ru": 2.03}, "its_most_stretched_bond": "C–O, by 11%", "bader_charge_of_the_bound_molecule_e": -0.77, "binding_energy_eV": {"r²SCAN+rVV10": -2.46, "rev-vdW-DF2": -1.9, "optB88-vdW": -1.85, "spread": "0.61 eV (25%)"}, "vibrations": "calculated", "desorption": {"log10_prefactor_per_second_at_250_C": 20.3, "log10_rate_constant_per_second": {"r²SCAN+rVV10": [-10.0, -4.2, -0.3], "rev-vdW-DF2": [-3.3, 1.2, 4.3], "optB88-vdW": [-2.8, 1.7, 4.7], "spread": [7.2, 5.9, 5.0]}}}, "fastest_reaction_by_r²SCAN+rVV10_at_250_C": {"equation": "Hthd → C₁₁H₁₉O₂* + H*, by C–H scission", "doubts": ["Some of these results are doubtful; see the notes after them."], "sort": "scission of one of its C–H bonds", "lengths_at_its_top_Å": {"C–H, parting": 1.57}, "bader_charge_of_the_gas's_atoms_at_its_end_e": -1.23, "barrier_eV": {"r²SCAN+rVV10": 0.51, "rev-vdW-DF2": 0.46, "optB88-vdW": 0.55, "spread": "0.09 eV (18%)"}, "top_eV": {"r²SCAN+rVV10": -1.95, "rev-vdW-DF2": -1.43, "optB88-vdW": -1.3, "spread": "0.65 eV (33%)"}, "reaction_energy_eV": {"r²SCAN+rVV10": -2.59, "rev-vdW-DF2": -2.04, "optB88-vdW": -1.93, "spread": "0.66 eV (25%)"}, "vibrations": "calculated", "log10_prefactor_per_second_at_250_C": 13.1, "notes_on_the_results": {"doubts": ["By r²SCAN+rVV10 at 250 °C its H could return within a second, so its rate holds only if that H is carried off.", "Its reaction energy is that of a lower form of the product, to which no way was calculated."]}}, "log10_rate_of_the_fastest_reaction_per_site_per_second": {"r²SCAN+rVV10": [5.3], "rev-vdW-DF2": [5.3], "optB88-vdW": [5.3]}, "other_reactions": [{"equation": "Hthd → thd* + H*, by O–H scission", "doubts": ["Some of these results are doubtful; see the notes after them."], "r²SCAN+rVV10": {"top_eV": -1.69, "reaction_energy_eV": -3.04}, "notes_on_the_results": {"doubts": ["Its reaction energy is that of a lower form of the product, to which no way was calculated."]}}]}, "HfO₂": {"cell": "2.39 nm², 210 atoms before the gas, 1×1 k-points and 540 eV", "whole_molecule": {"held_by": "1 bond between its O and the face's Hf and 1 hydrogen bond between its H and the face's O", "shortest_distances_Å": {"its O to the face's Hf": 2.22, "its H to the face's O": 1.38}, "its_most_stretched_bond": "O–H, by 5%", "bader_charge_of_the_bound_molecule_e": -0.03, "binding_energy_eV": {"r²SCAN+rVV10": -1.7, "rev-vdW-DF2": -1.34, "optB88-vdW": -1.72, "HSE06-D3(BJ)": -1.77, "ωB97M-V": -1.76, "spread": "0.43 eV (25%)"}, "vibrations": "calculated", "desorption": {"log10_prefactor_per_second_at_250_C": 18.9, "log10_rate_constant_per_second": {"r²SCAN+rVV10": [-0.6, 5.7], "rev-vdW-DF2": [3.7, 6.6, 8.6], "optB88-vdW": [-0.8, 3.0, 5.5], "HSE06-D3(BJ)": [-1.4, 2.5], "ωB97M-V": [-1.2, 2.6]}}}, "fastest_reaction_by_r²SCAN+rVV10_at_250_C": {"equation": "OH* + Hthd → thd* + H₂O", "doubts": ["Some of these results are doubtful; see the notes after them."], "sort": "condensation of its O–H with the face's O–H group", "desorption_barrier_of_the_by_product_eV": {"r²SCAN+rVV10": 0.92, "rev-vdW-DF2": 0.86, "optB88-vdW": 0.91, "HSE06-D3(BJ)": 0.88, "ωB97M-V": 0.88, "spread": "0.06 eV (7%)"}, "vibrations": "calculated and estimated", "notes_on_the_results": {"doubts": ["No barrier was found on the path to its product, so its rate is an upper limit."]}}, "log10_rate_of_the_fastest_reaction_per_site_per_second": {"rev-vdW-DF2": [4.0, 4.7, 4.3], "optB88-vdW": [3.7], "HSE06-D3(BJ)": [4.5], "ωB97M-V": [4.3]}, "other_reactions": [{"equation": "Hthd → thd* + H*, by O–H scission", "doubts": ["Some of these results are doubtful; see the notes after them."], "r²SCAN+rVV10": {"top_eV": -1.7, "reaction_energy_eV": -1.81}, "notes_on_the_results": {"doubts": ["At 250 °C its product mostly falls back.", "Another proposed path, which might be lower, came to nothing in DFT.", "Its top has no imaginary vibration among the atoms that were moved, so it's very flat, or needs more of the face to move."]}}]}}, "inhibitor_layers": {"Ru(0001)": {"form": "a layer of C₁₁H₁₉O₂ from Hthd, held by C–Ru and O–Ru bonds (Hthd → C₁₁H₁₉O₂* + ½ H₂)", "molecules_in_the_cell": 3, "molecules_per_nm2": 1.9, "height_Å": 5.8, "bonds_to_the_face": {"O–Ru": {"for_each_molecule": 2.0, "mean_Å": 2.11}, "C–Ru": {"for_each_molecule": 2.0, "mean_Å": 2.19}}, "share_of_the_face_hidden_from_above": 0.95, "widest_opening_from_above_Å": 2.0, "widest_opening_with_one_missing_Å": 4.9, "energy_of_adding_the_first_eV": {"r²SCAN+rVV10": -2.43, "rev-vdW-DF2": -1.93, "optB88-vdW": -1.91, "spread": "0.52 eV (21%)"}, "loss_by_H₂O": {"equation": "C₁₁H₁₉O₂* + H₂O → Hthd + OH*", "doubts": ["Some of these results are doubtful; see the notes after them."], "top_eV": {"r²SCAN+rVV10": -0.84, "rev-vdW-DF2": -0.66, "optB88-vdW": -0.7, "spread": "0.18 eV (21%)"}, "note": "In r²SCAN+rVV10 its top is crossed far faster than this, and the rate is set by the escape of what leaves.", "reaction_energy_with_the_by_product_adsorbed_eV": {"r²SCAN+rVV10": -0.9, "rev-vdW-DF2": -0.72, "optB88-vdW": -0.74, "spread": "0.18 eV (20%)"}, "reaction_energy_with_the_by_product_in_the_gas_eV": {"r²SCAN+rVV10": 0.75, "rev-vdW-DF2": 0.34, "optB88-vdW": 0.5, "spread": "0.41 eV (55%)"}, "vibrations": "calculated", "log10_rate_per_molecule_per_second": {"r²SCAN+rVV10": [-3.6, 1.2, 3.5], "rev-vdW-DF2": [3.5, 5.6, 5.6], "optB88-vdW": [1.2, 4.5, 5.3], "spread": [7.1, 4.4, 2.1]}, "notes_on_the_results": {"doubts": ["The layer is crowded, in that its weakest molecule gains 1.6 eV less than a lone one in r²SCAN+rVV10. Any one molecule's loss can relieve that, so a fast loss may only thin the layer."]}}}, "HfO₂": {"form": "a layer of C₁₁H₁₉O₂ from Hthd, held by O–Hf bonds, in place of some of the face's OH (Hthd + OH* → C₁₁H₁₉O₂* + H₂O)", "molecules_in_the_cell": 2, "molecules_per_nm2": 1.7, "height_Å": 4.7, "bonds_to_the_face": {"O–Hf": {"for_each_molecule": 2.0, "mean_Å": 2.19}}, "hydrogen_bonds": {"the face's O–H to its O": {"for_each_molecule": 1.0, "mean_Å": 2.18}}, "share_of_the_face_hidden_from_above": 0.89, "widest_opening_from_above_Å": 1.5, "face's_protons_left_in_the_cell": {"O–H": 6}, "energy_of_adding_the_first_eV": {"r²SCAN+rVV10": -0.89, "rev-vdW-DF2": -0.72, "optB88-vdW": -0.99, "HSE06-D3(BJ)": -0.93, "ωB97M-V": -1.01, "spread": "0.29 eV (33%)"}, "loss_by_heat": {"equation": "C₁₁H₁₉O₂* + H* → Hthd", "top_eV": {"r²SCAN+rVV10": 1.27, "rev-vdW-DF2": 1.21, "optB88-vdW": 1.2, "HSE06-D3(BJ)": 1.32, "ωB97M-V": 1.3, "spread": "0.12 eV (9%)"}, "reaction_energy_with_the_by_product_in_the_gas_eV": {"r²SCAN+rVV10": 2.06, "rev-vdW-DF2": 1.81, "optB88-vdW": 2.26, "HSE06-D3(BJ)": 1.99, "ωB97M-V": 2.22, "spread": "0.45 eV (22%)"}, "vibrations": "calculated", "log10_rate_per_molecule_per_second": {"r²SCAN+rVV10": [-4.2, 0.2, 2.9], "rev-vdW-DF2": [-1.4, 1.8, 3.6], "optB88-vdW": [-6.6, -1.7, 1.6], "HSE06-D3(BJ)": [-3.4, 0.5, 2.6], "ωB97M-V": [-6.1, -1.3, 1.9], "spread": [3.5, 2.0]}}, "loss_by_H₂O": {"equation": "C₁₁H₁₉O₂* + H₂O → Hthd + OH*", "doubts": ["Some of these results are doubtful; see the notes after them."], "top_eV": {"r²SCAN+rVV10": 0.69, "rev-vdW-DF2": 0.81, "optB88-vdW": 0.75, "HSE06-D3(BJ)": 0.89, "ωB97M-V": 0.7, "spread": "0.20 eV (29%)"}, "reaction_energy_with_the_by_product_in_the_gas_eV": {"r²SCAN+rVV10": 1.14, "rev-vdW-DF2": 0.99, "optB88-vdW": 1.38, "HSE06-D3(BJ)": 1.14, "ωB97M-V": 1.37, "spread": "0.39 eV (34%)"}, "vibrations": "calculated", "log10_rate_per_molecule_per_second": {"rev-vdW-DF2": [-9.2, -6.9, -5.5], "optB88-vdW": [-9.5, -6.3, -5.0], "HSE06-D3(BJ)": [-10.2, -7.7, -6.2], "ωB97M-V": [-9.7, -6.0, -4.6]}, "notes_on_the_results": {"doubts": ["On its path the molecule comes near its periodic image, so the values include that contact."]}}}}, "precursor_on_a_full_layer": {"Ru(0001)": {"cell": "1.57 nm², with 196 atoms in the slab and its layer, 2×2 k-points and a cutoff of 540 eV", "not_searched": ["No further reaction was searched, since in the learned potential the precursor reacts freely with the face itself."], "whole_molecule": {"held_by": "no bond or hydrogen bond, going by distances", "shortest_distances_Å": {"its Cl to an inhibitor's H": 2.62}, "height_of_its_Hf_above_the_undisturbed_layer's_highest_heavy_atom_Å": 1.9, "bader_charge_of_the_bound_molecule_e": 0.01, "binding_energy_eV": {"r²SCAN+rVV10": -0.52, "rev-vdW-DF2": -0.41, "optB88-vdW": -0.63, "spread": "0.22 eV (42%)"}, "vibrations": "estimated", "desorption": {"log10_prefactor_per_second_at_250_C": 16.5, "log10_rate_constant_per_second": {"r²SCAN+rVV10": [11.6, 12.6, "at once"], "rev-vdW-DF2": ["at once", "at once", "at once"], "optB88-vdW": [10.3, 11.5, 12.3]}}}, "fastest_reaction_by_r²SCAN+rVV10_at_250_C": {"equation": "HfCl₄ → HfCl₃* + Cl*", "doubts": ["Its way in between the inhibitors wasn't followed all the way from the gas, and may have a higher point.", "Some of these results are doubtful; see the notes after them."], "sort": "scission of its Hf–Cl bond", "lengths_at_its_top_Å": {"Hf–Cl, parting": 3.33}, "barrier_eV": "Its top lies below the bound state that is given.", "top_eV": {"r²SCAN+rVV10": -2.15, "rev-vdW-DF2": -1.94, "optB88-vdW": -2.37, "spread": "0.43 eV (20%)"}, "vibrations": "from the clean face and estimated", "notes_on_the_results": {"doubts": ["The search moved inhibitors by up to 2.9 Å across the face, and the energies include that. No barrier to those moves was calculated, so the layer may block more than this shows.", "Other bonds changed too, or an inhibitor was pushed up, and the energies include that."]}}, "log10_rate_of_the_fastest_reaction_per_site_per_second": {"r²SCAN+rVV10": [4.2, 4.1, 4.1], "rev-vdW-DF2": [4.2, 4.1, 4.1], "optB88-vdW": [4.2, 4.1, 4.1], "spread": [0.0, 0.0, 0.0]}, "other_reactions": [{"equation": "HfCl₄ → its products* (Hf–Cl parted)", "doubts": ["Some of these results are doubtful; see the notes after them."], "notes_on_the_results": {"doubts": ["No barrier was found.", "That nothing hinders its way from the gas is the learned potential's finding alone.", "The search moved inhibitors by up to 3.2 Å across the face, and the energies include that. No barrier to those moves was calculated, so the layer may block more than this shows."]}}]}, "HfO₂": {"note": "These take the layer as given, though r²SCAN+rVV10 doesn't show it to stay at 250 or 350 °C.", "cell": "1.19 nm², with 165 atoms in the slab and its layer, 1×1 k-points and a cutoff of 540 eV", "whole_molecule": {"held_by": "no bond or hydrogen bond, going by distances", "shortest_distances_Å": {"its Hf to an inhibitor's H": 3.09}, "height_of_its_Hf_above_the_undisturbed_layer's_highest_heavy_atom_Å": -0.1, "bader_charge_of_the_bound_molecule_e": 0.0, "binding_energy_eV": {"r²SCAN+rVV10": -0.43, "rev-vdW-DF2": -0.35, "optB88-vdW": -0.59, "HSE06-D3(BJ)": -0.6, "ωB97M-V": -0.54, "spread": "0.25 eV (58%)"}, "vibrations": "estimated", "desorption": {"log10_rate_constant_per_second": {"r²SCAN+rVV10": [12.6, "at once", "at once"], "rev-vdW-DF2": ["at once", "at once", "at once"], "optB88-vdW": [10.8, 11.9, 12.6], "HSE06-D3(BJ)": [10.7, 11.8, 12.6], "ωB97M-V": [11.3, 12.3, 13.0]}}}, "fastest_reaction_by_r²SCAN+rVV10_at_250_C": {"equation": "[C₁₁H₁₉O₂]* + HfCl₄ → Cl* + [C₁₁H₁₉O₂]HfCl₃*, where the inhibitor's group is in square brackets", "doubts": ["Some of these results are doubtful; see the notes after them."], "sort": "an attack at the O that anchors the inhibitor, with a ligand going to the face's Hf", "lengths_at_its_top_Å": {"Hf–Cl, parting": 2.43, "Hf–O, forming": 2.36, "Cl–Hf, forming": 3.63}, "barrier_eV": {"r²SCAN+rVV10": 0.22, "rev-vdW-DF2": 0.55, "optB88-vdW": 0.46, "HSE06-D3(BJ)": 0.21, "ωB97M-V": -0.05, "spread": "0.60 eV (273%)"}, "top_eV": {"r²SCAN+rVV10": -0.21, "rev-vdW-DF2": 0.2, "optB88-vdW": -0.13, "HSE06-D3(BJ)": -0.38, "ωB97M-V": -0.6, "spread": "0.80 eV (381%)"}, "vibrations": "estimated", "log10_prefactor_per_second_at_250_C": 11.4, "notes_on_the_results": {"doubts": ["By r²SCAN+rVV10 at 250 °C its product mostly falls back, so its rate rests on the assumed further step, and would be higher if that is quicker.", "Its saddle wasn't followed down to the reactants and the products.", "Its saddle is so flat that the precursor's and the reacting atoms' vibrations show no unstable mode, so it may be only a shoulder.", "Other bonds changed too, or an inhibitor was pushed up, and the energies include that."]}}, "log10_rate_of_the_fastest_reaction_per_site_per_second": {"r²SCAN+rVV10": [-1.4, -3.7], "rev-vdW-DF2": [-6.8, -7.7, -6.7], "optB88-vdW": [-2.9, -4.7, -4.1], "HSE06-D3(BJ)": [1.3, -1.5, -3.4], "ωB97M-V": [2.9, -0.2, -2.3]}, "other_reactions": [{"equation": "O–H* + HfCl₄ → O–HfCl₃* + HCl", "doubts": ["Some of these results are doubtful; see the notes after them."], "r²SCAN+rVV10": {"top_eV": 0.6, "reaction_energy_with_the_by_product_in_the_gas_eV": 0.84}, "notes_on_the_results": {"doubts": ["Its saddle wasn't followed down to the reactants and the products.", "In DFT its products didn't keep the equation's bonds while they lay together on the surface, so only their energy apart is given.", "The search drew one of the face's own O atoms 2.0 Å up, and the energies include that. No barrier to that was calculated.", "Other bonds changed too, or an inhibitor was pushed up, and the energies include that."]}}]}}, "precursor_on_a_layer_with_one_molecule_missing": {"Ru(0001)": {"cell": "1.57 nm², with 164 atoms in the slab and its layer, 2×2 k-points and a cutoff of 540 eV", "not_searched": ["No further reaction was searched, since in the learned potential the precursor reacts freely with the face itself."], "whole_molecule": {"held_by": "bonding of its Hf to the face's Ru and bonding of its Cl to the face's Ru", "shortest_distances_Å": {"its Cl to the face's Ru": 2.47, "its Hf to the face's Ru": 2.57}, "height_of_its_Hf_above_the_undisturbed_layer's_highest_heavy_atom_Å": -2.5, "bader_charge_of_the_bound_molecule_e": -0.4, "binding_energy_eV": {"r²SCAN+rVV10": -3.04, "rev-vdW-DF2": -2.47, "optB88-vdW": -2.61, "spread": "0.57 eV (19%)"}, "vibrations": "estimated", "desorption": {"log10_prefactor_per_second_at_250_C": 17.6, "log10_rate_constant_per_second": {"r²SCAN+rVV10": [-17.9, -11.1, -6.5], "rev-vdW-DF2": [-11.1, -5.6, -1.9], "optB88-vdW": [-12.8, -7.0, -3.0], "spread": [6.8, 5.5, 4.6]}}}, "fastest_reaction_by_r²SCAN+rVV10_at_250_C": {"equation": "HfCl₄ → HfCl₃* + Cl*", "doubts": ["Some of these results are doubtful; see the notes after them."], "sort": "scission of its Hf–Cl bond", "lengths_at_its_top_Å": {"Hf–Cl, parting": 3.08}, "barrier_eV": {"r²SCAN+rVV10": 0.21, "rev-vdW-DF2": 0.14, "optB88-vdW": 0.11, "spread": "0.10 eV (48%)"}, "top_eV": {"r²SCAN+rVV10": -2.84, "rev-vdW-DF2": -2.33, "optB88-vdW": -2.5, "spread": "0.51 eV (18%)"}, "reaction_energy_eV": {"r²SCAN+rVV10": -2.91, "rev-vdW-DF2": -2.44, "optB88-vdW": -2.61, "spread": "0.47 eV (16%)"}, "vibrations": "from the clean face and estimated", "log10_prefactor_per_second_at_250_C": 13.1, "notes_on_the_results": {"doubts": ["By r²SCAN+rVV10 at 250 °C its product mostly falls back, so its rate rests on the assumed further step, and would be higher if that is quicker, as when its parts move apart on the metal or one of them desorbs."]}}, "log10_rate_of_the_fastest_reaction_per_site_per_second": {"r²SCAN+rVV10": [-1.5, -1.1, -0.8], "rev-vdW-DF2": [-0.2, -0.1, 0.0], "optB88-vdW": [0.1, 0.2, 0.3], "spread": [1.6, 1.3, 1.1]}}, "HfO₂": {"note": "These take the layer as given, though r²SCAN+rVV10 doesn't show it to stay at 250 or 350 °C.", "cell": "1.19 nm², with 135 atoms in the slab and its layer, 1×1 k-points and a cutoff of 540 eV", "not_searched": ["The products of an attack at the O that anchors the inhibitor, with a ligand going to the face's Hf didn't keep their bonds as DFT relaxed them."], "whole_molecule": {"held_by": "bonding of its Hf to the face's O, bonding of its Cl to the face's Hf and hydrogen bonding of its Cl to the face's H", "shortest_distances_Å": {"its Cl to the face's Hf": 2.7, "its Hf to the face's O": 2.08}, "height_of_its_Hf_above_the_undisturbed_layer's_highest_heavy_atom_Å": -4.9, "bader_charge_of_the_bound_molecule_e": -0.2, "binding_energy_eV": {"r²SCAN+rVV10": -2.67, "rev-vdW-DF2": -2.17, "optB88-vdW": -2.49, "HSE06-D3(BJ)": -3.01, "ωB97M-V": -2.96, "spread": "0.84 eV (31%)"}, "vibrations": "estimated", "desorption": {"log10_prefactor_per_second_at_250_C": 18.2, "log10_rate_constant_per_second": {"r²SCAN+rVV10": [-13.4, -7.4, -3.3], "rev-vdW-DF2": [-7.5, -2.6, 0.8], "optB88-vdW": [-11.3, -5.7, -1.8], "HSE06-D3(BJ)": [-17.5, -10.6, -6.0], "ωB97M-V": [-16.8, -10.1, -5.6], "spread": [10.0, 8.0, 6.8]}}}, "fastest_reaction_by_r²SCAN+rVV10_at_250_C": {"equation": "O–H* + HfCl₄ → O–HfCl₃* + HCl", "doubts": ["Some of these results are doubtful; see the notes after them."], "sort": "exchange of its Cl with the face's O–H", "lengths_at_its_top_Å": {"O–H, parting": 2.21, "H–Cl, forming": 1.31, "Hf–O, forming": 2.07}, "barrier_eV": {"r²SCAN+rVV10": 0.77, "rev-vdW-DF2": 0.56, "optB88-vdW": 0.57, "HSE06-D3(BJ)": 0.84, "ωB97M-V": 0.8, "spread": "0.28 eV (36%)"}, "top_eV": {"r²SCAN+rVV10": -1.9, "rev-vdW-DF2": -1.61, "optB88-vdW": -1.92, "HSE06-D3(BJ)": -2.17, "ωB97M-V": -2.16, "spread": "0.56 eV (29%)"}, "reaction_energy_with_the_by_product_in_the_gas_eV": {"r²SCAN+rVV10": -1.39, "rev-vdW-DF2": -1.14, "optB88-vdW": -1.39, "HSE06-D3(BJ)": -1.66, "ωB97M-V": -1.68, "spread": "0.54 eV (39%)"}, "vibrations": "from the clean face and estimated", "log10_prefactor_per_second_at_250_C": 13.1, "notes_on_the_results": {"doubts": ["Its saddle wasn't followed down to the reactants and the products.", "In the learned potential its products didn't keep the equation's bonds while they lay together on the surface, so only their energy apart is given."]}}, "log10_rate_of_the_fastest_reaction_per_site_per_second": {"r²SCAN+rVV10": [1.6, 3.9, 4.1], "rev-vdW-DF2": [4.0, 4.1, 4.1], "optB88-vdW": [3.6, 4.1, 4.1], "HSE06-D3(BJ)": [0.8, 3.6, 4.1], "ωB97M-V": [1.8, 4.0, 4.1], "spread": [0.5, 0.0]}, "other_reactions": [{"equation": "HfCl₄ → HfCl₃* + Cl*", "r²SCAN+rVV10": {"top_eV": -2.31, "reaction_energy_eV": -2.83}, "notes_on_the_results": {"doubts": ["At 250 °C its product mostly falls back."]}}]}}, "comparison": {"about": "These are calculated steps on ideal slabs, and no forecast of whether or where a film grows, even where the methods agree. A rule that we built on such steps called 22 of 50 published cases of selective deposition rightly (44%), where always saying “no selectivity” gets 25. What follows comes from the same states as the rates above. The precursor's uptake is how often an empty site gains it for at least a second. Where the bound molecule stays that long, every collision is assumed to count, less any that a calculated saddle before that state turns back. Otherwise it's the collisions times the chance of its likeliest reaction that leaves its central atom there. It has a range where a product can fall back or carry that atom off, or where the whole molecule, if it ignored its neighbours, would fill most sites but leaves within a second, as the further step that uses that state up takes a second or no time. Where r²SCAN+rVV10 has a by-product leave within that second, its calculated exit is the further step, and gives no range. By our own criterion the inhibitor stays where a lone molecule takes the layer's form within 100 s at 100 Pa, and then can't return to the gas within a second. A form that loses an H to a metal, or an acidic one to a bare metallic nitride's N or a metal's adsorbed O (whose hop to the metal is assumed), stays instead unless it's over 0.2 eV uphill in free energy, with that H adsorbed or gone as H₂ at 0.1 Pa, and always where we lack the H's energy. The layer is then taken to be complete, unless heat removes one of its molecules, or takes one over the top of a scission on a metal (other than a β hydrogen's), within a second, which may only thin it, and the precursor then has no rate. Nor has it where a form that wouldn't last crosses such a top, or loses one of two fragments other than H, sooner than it returns to the gas. Otherwise, where no form stays the surface is taken to be clean, though a few molecules may still break there, and where only another form does, whose layer wasn't calculated, the precursor has no rate. A layer is full by our own cut-off on what a further molecule gains, and a missing molecule's site is as it was before the inhibitor came. Further bonds, cross-links and reactions of a molecule's leftover ligands are left out, and only a few sorts of loss were searched. A form that has given off a by-product is assumed not to return, though on a hydroxylated oxide it might, by taking a neighbouring OH's proton.", "the_inhibitor's_fate": {"Ru(0001)": {"note": "These leave out its decomposition, which has no calculated rate.", "r²SCAN+rVV10": ["stays unless it decomposes", "stays but may not fill its layer", "stays but may not fill its layer"], "rev-vdW-DF2": ["stays but may not fill its layer", "stays but may not fill its layer", "stays but may not fill its layer"], "optB88-vdW": ["stays unless it decomposes", "stays but may not fill its layer", "stays but may not fill its layer"]}, "HfO₂": {"r²SCAN+rVV10": ["stays", "thins or decomposes", "thins or decomposes"], "rev-vdW-DF2": ["stays", "thins or decomposes", "thins or decomposes"], "optB88-vdW": ["stays", "stays", "thins or decomposes"], "HSE06-D3(BJ)": ["stays", "thins or decomposes", "thins or decomposes"], "ωB97M-V": ["stays", "stays", "thins or decomposes"]}}, "log10_of_the_precursor's_uptake_on_Ru(0001)_over_that_on_HfO₂": {"without the inhibitor": {"r²SCAN+rVV10": [0.0, 0.0, 0.0], "rev-vdW-DF2": [0.0, 0.0, 0.0], "optB88-vdW": [0.0, 0.0, 0.0], "spread": [0.0, 0.0, 0.0]}}, "at_250_C": {"the inhibitor": "By r²SCAN+rVV10, on Ru(0001) the inhibitor stays but may not fill its layer, and on HfO₂ it thins or decomposes. On Ru(0001) H₂O removes a better-held molecule of the layer in about 10^-1 s (C₁₁H₁₉O₂* + H₂O → Hthd + OH*, +0.7 eV), which may only thin it, as it's crowded. What that leaves can differ from the calculated gap. On Ru(0001) the full layer's free energy is up to 0.3 eV a cell above that of 2 of its 3 molecules, with its by-product at 0.1 Pa, so it may not fill. On Ru(0001) no rate is given for the layer's loss by heat. On HfO₂ heat removes a better-held molecule of the layer in about 10^0 s (C₁₁H₁₉O₂* + H* → Hthd, +2.1 eV). What that leaves can differ from the calculated gap. By optB88-vdW and ωB97M-V, on HfO₂ it stays.", "without the inhibitor": "By r²SCAN+rVV10, on Ru(0001) the precursor binds by 2.9 eV and stays, and is assumed to be taken up at every collision, which is an upper limit, as any barrier on its way in is left out. On HfO₂ the precursor binds by 2.8 eV and stays, and is assumed to be taken up at every collision, which is an upper limit, as any barrier on its way in is left out. Its calculated uptake is within tenfold on the two by all 3 methods. It's over 1 s⁻¹ on both by all 3 methods."}}}